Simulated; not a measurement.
{"material": "amorphous Si₂₂Se₇₈", "nominal_atomic_percent": {"Se": 78.0, "Si": 22.0}, "how_its_cells_were_made": "A learned potential (a NEP) cooled 6 melts of about 100 atoms (starting temperature 1200 K) at 0.7 K/ps, under 0.3 GPa, and another, PET-MAD, annealed them. VASP, in r²SCAN+rVV10 without spin, then relaxed each glass's atoms and volume at 0 K. The melts were cooled under a load, which was chosen to bring six trial glasses near their measured densities. So fast a quench leaves more disorder than a real glass has, and the composition may really crystallise or unmix.", "cell": "Number 4 of 6. One cell's values scatter about the glass's.", "atoms_in_the_cell": {"Se": 78, "Si": 22}, "structure": {"method": "A learned potential's quench, last relaxed in r²SCAN+rVV10 by our DFT code.", "cubic_cell_side_angstrom": 14.654, "positions_angstrom": {"Se": [[0.74, 1.38, 5.67], [10.42, 5.55, 3.32], [4.24, 13.01, 2.09], [0.96, 7.07, 11.33], [4.87, 1.78, 9.94], [9.15, 7.19, 0.36], [8.8, 1.67, 11.49], [4.9, 9.3, 7.5], [2.75, 11.56, 3.2], [10.29, 0.79, 8.04], [7.42, 14.49, 0.2], [11.14, 3.86, 10.11], [3.79, 2.75, 1.1], [5.98, 0.94, 13.44], [13.27, 13.01, 7.7], [13.25, 3.05, 2.94], [7.99, 5.28, 11.82], [1.11, 7.79, 5.73], [10.68, 3.87, 13.9], [1.58, 2.88, 1.79], [13.69, 10.69, 2.17], [7.28, 13.94, 8.79], [6.86, 2.71, 2.48], [5.97, 5.6, 8.94], [4.26, 0.29, 6.63], [12.51, 3.92, 6.27], [3.74, 7.52, 3.27], [9.99, 11.9, 2.33], [5.94, 13.54, 3.61], [7.16, 4.0, 0.47], [8.03, 8.84, 11.63], [12.23, 9.48, 6.76], [9.88, 2.22, 4.66], [7.38, 2.54, 7.24], [13.59, 6.55, 8.39], [4.05, 14.33, 12.87], [0.54, 1.33, 0.27], [5.27, 11.02, 5.95], [3.99, 4.56, 12.23], [12.71, 13.16, 14.56], [1.6, 8.47, 3.57], [5.17, 0.89, 4.54], [5.74, 5.83, 0.75], [12.51, 13.89, 3.7], [11.39, 7.07, 11.95], [1.03, 12.24, 10.01], [4.36, 8.12, 12.47], [14.53, 9.8, 13.34], [1.16, 2.11, 12.88], [2.08, 6.09, 0.1], [6.52, 9.91, 4.32], [0.14, 14.31, 3.27], [2.05, 14.44, 9.76], [12.28, 0.22, 10.86], [1.65, 12.59, 14.38], [14.05, 3.66, 12.33], [2.66, 5.88, 8.33], [13.46, 9.96, 10.01], [1.5, 2.58, 7.61], [7.15, 9.1, 8.24], [12.13, 7.02, 2.67], [7.48, 10.48, 0.12], [2.71, 10.9, 10.94], [1.32, 9.55, 7.38], [10.34, 11.86, 9.27], [12.88, 6.25, 0.58], [9.71, 6.93, 8.84], [0.07, 3.53, 10.07], [10.84, 10.31, 13.61], [5.41, 12.69, 9.57], [9.29, 13.63, 13.62], [8.93, 1.64, 2.58], [3.63, 9.61, 14.16], [5.09, 9.28, 2.57], [7.69, 5.91, 5.91], [1.21, 4.87, 4.73], [1.5, 12.91, 4.63], [4.45, 4.24, 5.53]], "Si": [[12.19, 12.4, 2.01], [9.66, 3.74, 11.85], [2.44, 4.39, 6.61], [12.27, 11.06, 8.39], [13.96, 8.8, 8.11], [9.26, 7.01, 11.08], [3.9, 4.73, 14.55], [14.26, 3.24, 4.97], [9.43, 11.67, 0.11], [2.78, 6.45, 12.61], [7.58, 6.9, 7.97], [0.72, 5.68, 9.55], [4.17, 14.36, 10.57], [6.22, 4.5, 6.97], [14.31, 11.53, 0.14], [10.64, 1.65, 10.13], [1.96, 10.74, 13.1], [11.56, 13.79, 8.98], [5.93, 0.98, 8.06], [11.5, 3.75, 4.22], [10.93, 6.16, 14.01], [8.93, 9.06, 13.72]]}}, "density": {"method": "The volume that VASP's r²SCAN+rVV10 gave after the learned potential's quench.", "known_error": "It was about 4% under the measured density in 32 chalcogenide glasses and films.", "g_per_cm3": 3.58}, "thermal_conductivity": {"method": "Calculated by the harmonic theory of Allen and Feldman, in r²SCAN+rVV10 without spin, by our plane-wave PAW DFT code. That relaxed the cell's atoms again at its volume, to 0.003 eV/Å, and found its force constants by perturbation theory, at 300 eV and Γ. They were interpolated to 4×4×4 wavevectors, with the long-ranged forces of the Born charges. A mode's diffusivity sums its couplings to the others by the heat flux, and we gave that sum's delta function a Gaussian's standard deviation of 0.43 meV, which is four spacings of the lower half of the modes. The modes have Bose–Einstein statistics, and the structure is frozen at every temperature. Anharmonicity, the long free paths of sound waves, any electrons' heat and a film's interfaces are left out.", "known_error": "It usually reads low, and it failed its check on changes. For about 35 chalcogenide glasses and films at room temperature, it gave a median of about 0.75 of the measured value, and 0.6 to 1.15 for eight in ten. Most bulk selenides read about 0.7, as did Ge₂Sb₂Te₅, the best-measured film, while one laboratory's films and two Te-rich glasses mostly read high. It followed the changes among bulk Ge–Ga–Se glasses, but among like tellurides it did worse than assuming none. Other temperatures are unchecked, and many such glasses soften or crystallise below 600 K.", "at_300_k_w_per_m_k": 0.144, "along_x_y_and_z_at_300_k_w_per_m_k": [0.14, 0.174, 0.119], "by_temperature_w_per_m_k": {"100 K": 0.123, "150 K": 0.133, "200 K": 0.139, "250 K": 0.142, "300 K": 0.144, "400 K": 0.147, "500 K": 0.148, "600 K": 0.149}}, "dielectric_response": {"method": "Perturbation theory in r²SCAN+rVV10 by our DFT code, on one shifted k-point, with the ions' part from the harmonic modes at Γ. One soft mode can dominate that part in a cell.", "known_error": "These weren't checked against measurements, and defect levels in a quenched cell's gap can inflate them. In 99 chalcogenide cells the electronic constant was a median 6% above that of a method in VASP, and the static one 9%.", "electronic_dielectric_constant": 5.2, "static_dielectric_constant": 6.33, "mean_born_charges_e": {"Se": -0.63, "Si": 2.24}}, "run_times": ["r²SCAN+rVV10 relaxation, perturbation theory with a field and Allen–Feldman sums in our DFT code (100 atoms): 950 s on 16 vCPUs (AMD EPYC)."]}